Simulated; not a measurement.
{"series": "Core levels after adsorption of compounds of Hf on Si₀.₅Ge₀.₅(100), with OH on each dimer's Si and H on its Ge, on alternate sides of the row", "what_changes": "the ligands", "about": "These values are gathered from the members' own records, and the series may have further members that aren't given here. A pair of members is compared in the methods that have both. The methods disagree on it if two put it in opposite orders, each by more than any stated margin, and it's otherwise too close to tell if one is within that margin. Signs are counted likewise. A percentage is null where the mean size is within the margin. Agreement between methods doesn't show that they're right.", "quantities": [{"quantity": "Hf 4f7/2 binding energy from the clean face's vacuum level, in eV", "methods_and_checks": ["Plane-wave PAW DFT in VASP 6.6.1, as the difference of total energies with and without a core hole, corrected on a surface for the hole's periodic images. Each functional takes the same structure, which r²SCAN+rVV10 in our DFT code relaxed, mostly from a learned potential's proposal. Each element's binding energies are tied to one measured line, so the functionals' agreement on their size shows little, and it's their changes between members that test them. The runs have a frozen core, and on our test molecules r²SCAN's 2p shifts of Al, Si, P and S were on average 6 to 7% larger than all-electron PySCF's, by up to 0.6 eV, and some metals' were off by as large a share or more. A small shift whose initial- and final-state parts nearly cancel can be off by a larger one. A member with unlike atoms of an element gives the sort that its note names. Unless the quantity names an element, that atom can be of another element from one member to the next, as the one that binds comes first. Outside metals each face has its own zero, its vacuum level, so a change of binding energy between faces includes that of their potentials, and spectra wouldn't show it as it stands. Members can differ in their site and coverage, and their own records have the known errors."], "members": [{"member": "HfCl4", "note": "4f7/2 of Hf in HfCl4, bonded to 4 Cl, and to O of the surface; its own record has a doubt; its sort is unchecked against measurements. Its energy was slow to settle, probably as electrons drifted into a level that the hole pulls down, so every functional's value may include some or all of that transfer. Its values, but for PBEsol's, are from a second start, which stops sooner, with less transfer of electrons, and where a transfer is real the first may be the better.", "PBEsol": 21.8}, {"member": "Hf(NMe2)4", "note": "4f7/2 of Hf in Hf(NMe2)4, bonded to 4 N, and to O of the surface; its own record has a doubt; its sort is unchecked against measurements. Its energy was slow to settle, probably as electrons drifted into a level that the hole pulls down, so every functional's value may include some or all of that transfer.", "HSE06": 20.09, "PBEsol": 19.76}]}, {"quantity": "shift of the named atom's line from the free molecule's, in eV", "methods_and_checks": ["Plane-wave PAW DFT in VASP 6.6.1, as the difference of total energies with and without a core hole, corrected on a surface for the hole's periodic images. Each functional takes the same structure, which r²SCAN+rVV10 in our DFT code relaxed, mostly from a learned potential's proposal. Each element's binding energies are tied to one measured line, so the functionals' agreement on their size shows little, and it's their changes between members that test them. The runs have a frozen core, and on our test molecules r²SCAN's 2p shifts of Al, Si, P and S were on average 6 to 7% larger than all-electron PySCF's, by up to 0.6 eV, and some metals' were off by as large a share or more. A small shift whose initial- and final-state parts nearly cancel can be off by a larger one. A member with unlike atoms of an element gives the sort that its note names. Unless the quantity names an element, that atom can be of another element from one member to the next, as the one that binds comes first. Outside metals each face has its own zero, its vacuum level, so a change of binding energy between faces includes that of their potentials, and spectra wouldn't show it as it stands. Members can differ in their site and coverage, and their own records have the known errors."], "members": [{"member": "HfCl4", "note": "4f7/2 of Hf in HfCl4, bonded to 4 Cl, and to O of the surface; counted from free HfCl4's Hf bonded to 4 Cl; its own record has a doubt; its sort is unchecked against measurements. Its energy was slow to settle, probably as electrons drifted into a level that the hole pulls down, so every functional's value may include some or all of that transfer. Its values, but for PBEsol's, are from a second start, which stops sooner, with less transfer of electrons, and where a transfer is real the first may be the better.", "r²SCAN": -1.99, "HSE06": -1.99, "PBEsol": -2.08}, {"member": "Hf(NMe2)4", "note": "4f7/2 of Hf in Hf(NMe2)4, bonded to 4 N, and to O of the surface; counted from free Hf(NMe2)4's Hf bonded to 4 N; its own record has a doubt; its sort is unchecked against measurements. Its energy was slow to settle, probably as electrons drifted into a level that the hole pulls down, so every functional's value may include some or all of that transfer.", "PBEsol": -0.16}]}]}